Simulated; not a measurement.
{"step": "Zn(C2H5)2* → Zn(C2H5)* + C2H5*", "covered_by": "Zn*, 16 in the cell, or 15.9 a nm²", "face": "Rh(111)", "about": "Part of a network of reactions for the thermal atomic layer deposition of Rh on itself. The slab was cut from the crystal at rev-vdW-DF2's lattice (a = 3.811 Å), and is 6.6 Å thick, with its lowest 50% of atoms held. In rev-vdW-DF2's tests of this slab with Cl, CO and an adatom, a finer k-mesh than the energies' moved an energy of adsorption by up to 0.01 eV (0.6%), a wider cell (where the site was the same) by 0.04 eV (2.1%), and more held layers by 0.06 eV (3.0%), where the percentages are of those energies' mean size. The clean slab has no moment in rev-vdW-DF2, but r²SCAN+rVV10 has a magnetic state that is 3 meV an atom lower, which isn't used.", "method": "Plane-wave PAW DFT in our DFT code. rev-vdW-DF2 made the structures and vibrations, from starts that learned potentials proposed, and r²SCAN+rVV10, optB88-vdW and RPBE are single points on those structures. optB88-vdW is close kin to rev-vdW-DF2, so their agreement shows little. RPBE has no dispersion, so it binds large fragments too weakly, to the slab and to each other. A star marks what is adsorbed. Energies are electronic, with no zero-point energy unless they say so. PET-MAD ran with D3 dispersion. The slab is Rh64, with its lowest 32 atoms held, in a cell of 1.01 nm² by 27.5 Å, with a dipole correction. Its k-mesh is 2×2 shifted for structures and 3×3 shifted for energies, which are extrapolated from a Gaussian smearing of 0.2 eV. Each energy had a search for lower electronic states. rev-vdW-DF2's also tested for a magnet, and the other methods have spin only where it found one. In a bond or a structure the slab's atoms are marked (s) and the layer's (l), and z is from the slab's highest atom under the layer alone. Atoms count as bonded within 1.22 times the sum of their covalent radii plus 0.1 Å, and hollows of different stacking aren't told apart. Wavenumbers are with the slab held still, so by the reduced mass the stretch of a bond to one of its atoms is too low, by up to about half where that atom is much the lighter. The layer is held still too, so the stretch of a heavy atom's bond to one of its light atoms can be several times too low. The layer serves as the surface. Its atoms stay near their places in the lowest arrangement found in which all touch the slab, and none of the slab's moves by over about 1.8 Å. Each energy is taken against that layer alone. Whatever the equation names is added to the whole layer. Whether such a layer would form, or last at a process's temperature, isn't tested here. Each reactant and product is at its lowest found, in a cell of its own with the whole layer.", "the_layer_alone_in_rev-vdW-DF2": {"copies_by_their_bonds": {"Zn to 3 Rh": 16}, "contacts_of_bonding_length_between_copies": {"Zn–Zn": 48}}, "search": "The learned potential PET-MAD began 18 scans and 40 guesses with the bonds half made, and refined the lowest. DFT tried 3 of its lowest paths, and a lower one may exist. Moves between sites are taken to be faster than the step.", "known_errors": ["Against 15 barriers of small molecules on Ru, Rh, Ir and NiAl, derived from measurements (three are those of functionals that match molecular beams, one of them RPBE), the mean absolute error was 0.41 eV (46% of the mean size) in rev-vdW-DF2, 0.50 (55%) in r²SCAN+rVV10, 0.35 (39%) in optB88-vdW and 0.16 (18%) in RPBE. On average rev-vdW-DF2 put the 7 from the gas 0.56 eV (77%) too low, the 5 splittings on the surface 0.29 eV (31%) too low and the 3 recombinations 0.28 eV (22%) too high. In rev-vdW-DF2, 29 differences between them of over 0.2 eV (0.87 on average) were 58% off, and 86% had the right sign. So rev-vdW-DF2 missed our pass mark (0.2 eV and 25%, with differences under 50% off and 85% right in sign). RPBE met it. Trends between faces are barely tested. No measured case had a halogen, a precursor or a large ligand, or was on Mo or a silicide.", "In all 26 whole reactions that were checked against tabulated enthalpies (of metal halides, carbonyls and RuO₄), all four methods put the way from the gaseous precursor to the film too far uphill, by a mean 1.6 to 1.9 eV a molecule (47% to 57% of the mean size). Their spread doesn't show this error, and how it's shared among the steps is unknown.", "That check is of clean faces. Among spectators only two values were checked, water's binding among O on Ru and CO's barrier to burning among O on Rh (with 0.44 of a layer, against the measured 0.5), and the mean absolute error was 0.18 eV (20% of the mean size) in rev-vdW-DF2, 0.33 (37%) in r²SCAN+rVV10, 0.18 (21%) in optB88-vdW and 0.27 (30%) in RPBE. These are too few for a pass.", "A lower arrangement may exist. A fragment that is no step's reactant has seldom had such a start.", "Of 161 random states and tops on covered faces, a search twice as long from another seed found one lower by over 0.1 eV for 29 (18%), by 1.12 eV at most, and only a higher one for 25. It found one for 1 of the 2 that had none.", "In 14 random cases with no spin in the narrower cells, VASP's r²SCAN+rVV10 gave the saddles' heights over their two ends within 0.008 eV of this program's on average (1.0% of their mean size), and 0.04 eV at worst."], "outcome": "The top is a saddle that was converged on DFT's forces, with a negative curvature along its mode. DFT relaxations from its two sides gave the structures before and after it. Those could stop at 0.05 eV/Å, so either may be a shelf and no true minimum.", "top_above_the_reactants_eV": {"covered": {"rev-vdW-DF2": 0.2, "r²SCAN+rVV10": 0.1, "optB88-vdW": 0.22, "RPBE": 0.35, "range": "0.25 eV, 115% of their mean size (0.12 eV without RPBE)"}}, "top_above_the_free_molecule_eV": {"covered": {"rev-vdW-DF2": -0.26, "r²SCAN+rVV10": -0.62, "optB88-vdW": -0.35, "RPBE": 0.83, "range": "1.45 eV, 282% of their mean size (0.36 eV without RPBE)", "signs": "differ, but only by RPBE's"}}, "rates": {"about": "By transition-state theory, at kT/h over the highest in free energy of the top and the two sides, with no tunnelling, diffusion or count of equivalent paths. Where two fragments meet, a constant is per site, and is to be multiplied by both coverages. The adsorbate's atoms vibrate harmonically on a rigid slab, with imaginary modes and those under 50 cm⁻¹ raised to that, which understates the entropy of what is loosely bound. They leave out the layer's own vibrations and the entropy of its arrangements. The products apart have no energy here, so no rise to them is counted.", "°C": [200, 300, 400], "forward": {"rev-vdW-DF2_zero_point_change_to_the_top_eV": -0.01, "rev-vdW-DF2_prefactor_over_the_top_at_300_°C_per_s": "8.9e+11", "log10_rate_constant_per_s": {"rev-vdW-DF2": [9.9, 10.3, 10.5], "r²SCAN+rVV10": [11.0, 11.2, 11.3], "optB88-vdW": [9.6, 10.0, 10.3], "RPBE": [8.3, 8.9, 9.4], "range": [2.7, 2.3, 1.9], "range_without_RPBE": [1.4, 1.2, 1.0]}}, "from_the_gas": {"about": "Of an ideal gas that is trapped at every collision, and then either leaves or takes this step, on 15 sites a nm².", "collisions_per_site_and_s_at_10_Pa": [7300.0, 6600.0, 6100.0], "log10_chance_per_collision": {"rev-vdW-DF2": [-1.8, -2.1, -2.3], "r²SCAN+rVV10": [0.0, 0.0, -0.2], "optB88-vdW": [-0.9, -1.4, -1.7], "RPBE": [-13.4, -11.7, -10.5], "range": [13.4, 11.7, 10.3], "range_without_RPBE": [1.8, 2.1, 2.1]}}}, "in_rev-vdW-DF2": {"apart": {"Zn(C2H5)2*": "Zn to 2 Zn"}, "along_the_path": {"before": {"eV_against_the_top_on_the_structures_mesh": -0.09, "parting_Zn1–C2_Å": 2.05, "bonded": "Zn to 3 Zn"}, "top": {"eV_against_the_top_on_the_structures_mesh": 0.0, "parting_Zn1–C2_Å": 2.36, "bonded": "Zn to 3 Zn; C to 1 Zn"}, "after": {"eV_against_the_top_on_the_structures_mesh": -0.22, "parting_Zn1–C2_Å": 3.53, "bonded": "Zn to 3 Zn; C to 1 Zn"}}, "at_the_top": {"bonds_to_the_slab_Å": {"Zn1–Zn(l)": [2.59, 2.59, 2.62], "C2–Zn(l)": [2.23]}, "own_bonds_Å": {"Zn1–C2": 2.36, "C2–C5": 1.53, "Zn1–C9": 1.98, "C9–C12": 1.52}, "bader_charge_e": -0.18, "bader_charges_e": {"Zn1": 0.5, "C2": -0.34, "C5": 0.03, "C9": -0.26, "C12": 0.04}, "work_function_eV": {"the_layer_alone": 4.66, "with_it": 4.38}, "wavenumbers_cm-1": "51i 36 48 55 65 74 100 122 161 163 202 225 252 318 487 517 598 856 893 924 926 982 998 1115 1127 1182 1209 1357 1359 1388 1399 1426 1433 1435 1444 2881 2906 2906 2918 2929 2955 2963 2963 2971 2983", "structure_Å": "Zn1 0.00 0.00 4.23; C2 1.94 -1.29 4.58; H3 2.48 -2.22 4.35; H4 1.12 -1.65 5.23; C5 2.86 -0.32 5.33; H6 3.14 -0.71 6.32; H7 2.39 0.67 5.49; H8 3.79 -0.14 4.76; C9 -0.76 0.57 5.97; H10 -1.22 -0.33 6.41; H11 0.09 0.86 6.61; C12 -1.78 1.70 5.85; H13 -1.34 2.61 5.42; H14 -2.20 1.98 6.84; H15 -2.63 1.42 5.21; Zn(l) 0.24 1.44 2.10; Zn(l) 1.62 -0.94 2.40; Zn(l) -1.14 -0.94 2.10"}}, "notes": ["On the clean face's lowest proposed path DFT found no saddle, as it only falls towards the products, so there is no top to compare.", "In RPBE the reactant lies above the free molecule at this structure, so barriers and rates from that state mean little there."], "run_times": ["a search for a fragment's layers with the learned potential PET-MAD (84 atoms): 1,088 s on 16 vCPUs (AMD EPYC).", "anneals by molecular dynamics, and relaxations with a learned potential, and not DFT (80 atoms): 96 s on one shared H100.", "relaxations with a learned potential, and not DFT (80 atoms): 1 s on one shared H100.", "rev-vdW-DF2 relaxation of a slab in our DFT code, 3 runs (80 atoms): 43 to 71 s each on 16 vCPUs (AMD EPYC, Intel Xeon).", "rev-vdW-DF2 single point on a slab in our DFT code, with a search for lower electronic states, 4 runs (80 to 95 atoms): 76 to 511 s each on 16 vCPUs (AMD EPYC, Intel Xeon).", "a search for a fragment's poses with the learned potential PET-MAD (95 atoms): 1,990 s on 16 vCPUs (Intel Xeon).", "a search for a step's saddles with the learned potential PET-MAD (95 atoms): 1,006 s on 16 vCPUs (Intel Xeon).", "rev-vdW-DF2 search for a saddle and its ends in our DFT code, with the learned potential PET-MAD choosing the steps (95 atoms): 883 s on 16 vCPUs (AMD EPYC).", "r²SCAN+rVV10 single point on a slab in our DFT code, with a search for lower electronic states, 2 runs (80 to 95 atoms): 370 to 416 s each on 16 vCPUs (Intel Xeon).", "optB88-vdW single point on a slab in our DFT code, with a search for lower electronic states, 2 runs (80 to 95 atoms): 70 to 74 s each on 16 vCPUs (AMD EPYC, Intel Xeon).", "RPBE single point on a slab in our DFT code, with a search for lower electronic states, 2 runs (80 to 95 atoms): 61 to 82 s each on 16 vCPUs (AMD EPYC, Intel Xeon).", "rev-vdW-DF2 force constants of an adsorbate by finite differences in our DFT code, 3 runs (95 atoms): 562 to 622 s each on 16 vCPUs (AMD EPYC)."]}